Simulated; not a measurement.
{"formula": "YZr2Zn9", "space_group": "R-3m", "property": "electric field gradients and quadrupole couplings", "method": {"name": "r²SCAN", "program": "dft", "known_error": "In our tests on 74 crystals, none a known magnet or with a U, 83 quadrupole couplings lay typically 10% from the measured ones, but small ones can be far off, and in four salts with nearly degenerate d orbitals Fe's Mössbauer splittings were mostly 1.6 to 3 times too large."}, "notes": ["The gradients are for atoms at rest. Vzz is the tensor's principal value of largest size. A coupling is the size of eQVzz/h, for the isotope's tabulated quadrupole moment Q (Stone, IAEA, INDC(NDS)-0833, 2021). A site's number counts its element's sites in the structure's order.", "The gradients are those of the magnetic state, whose order, uneven filling of the orbitals or slight distortion can give a site a gradient or an asymmetry that the structure's symmetry forbids. Where it makes a site's atoms differ, the largest is given. An NQR line leaves out the hyperfine field of that order, which would split it.", "The remaining notes are on the crystal's structure and ground state.", "r²SCAN can give a metal moments that are too large, or that the real one lacks, and can choose the wrong order."], "caution": "Some of these results are doubtful; see the notes after them.", "values": {"sites": {"Y": {"Vzz_1e21_V_per_m2": -1.01, "asymmetry": 0.0}, "Zr": {"Vzz_1e21_V_per_m2": 1.79, "asymmetry": 0.0, "isotope": "91Zr", "quadrupole_coupling_size_MHz": 7.61, "highest_NQR_line_MHz": 2.28}, "Zn1": {"Vzz_1e21_V_per_m2": 3.38, "asymmetry": 0.0, "Vzz_axis": "along c", "isotope": "67Zn", "quadrupole_coupling_size_MHz": 9.97, "highest_NQR_line_MHz": 2.99}, "Zn2": {"Vzz_1e21_V_per_m2": -2.68, "asymmetry": 0.0, "Vzz_axis": "along c", "isotope": "67Zn", "quadrupole_coupling_size_MHz": 7.91, "highest_NQR_line_MHz": 2.37}, "Zn3": {"Vzz_1e21_V_per_m2": 2.32, "asymmetry": 0.22, "Vzz_axis": "at 34° to its shortest bond (to Zn)", "isotope": "67Zn", "quadrupole_coupling_size_MHz": 6.85, "highest_NQR_line_MHz": 2.04}}}, "structure": {"cell": {"a": 5.239, "c": 24.998}, "sites": [["Y", "3a", 0, 0, 0], ["Zr", "6c", 0, 0, 0.1448], ["Zn", "3b", 0, 0, 0.5], ["Zn", "6c", 0, 0, 0.3352], ["Zn", "18h", 0.1633, 0.8367, 0.2488]], "relaxed_in": "r²SCAN", "starting_structure": "a calculated one from the Alexandria database"}, "ground_state": {"method": "r²SCAN", "program": "dft", "energy_above_hull_meV_per_atom": 0, "magnetic_order": "ferromagnetic"}, "notes_on_the_results": {"notes": ["At Y and Zr, a coarser mesh of k-points may change the gradient by up to a quarter, or by 0.04 × 10²¹ V/m² where it is small."]}, "run_times": {"this_property": ["r²SCAN single point with electric field gradients, 2 runs (12 atoms, spin-polarised): 31 s (500 k-points) and 60 s (1,323 k-points) on 16 vCPUs (AMD EPYC)."]}}